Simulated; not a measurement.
{"subject": "Segregation of W in place of Al to the coincidence interface of Al3Sc(111) with N-terminated TiN(111)", "series": ["Guests in place of Al at the coincidence interface of Al3Sc(111) with N-terminated TiN(111), in which the guest changes", "W in place of Al at the interfaces of Al3Sc (L12), in which the other material or the faces that meet changes"], "method": "Plane-wave PAW r²SCAN, at a cutoff of 510 eV, with no spin–orbit coupling, zero-point energy or entropy. The periodic cell has 156 sites and one guest for every 0.87 nm² of the interface, 10.0 Å from its images. Its size is fixed, and its second interface, whose atoms are held, is 13.0 Å away across the Al3Sc. The learned potential PET-MAD proposed forms at the interface from 24 starts. r²SCAN relaxed 3 of those forms, mostly the likeliest to be lowest. The perfect crystal, in a cell of 108 sites, was searched likewise. Throughout, the perfect crystal included, the guest replaces one Al atom. It may prefer another sort of site, which isn't compared here. A guest beside a vacancy wasn't tried, and a large one may lie lower there. Nor was it tried on the sites of the TiN or inside that, where it may lie lower. Relaxations ran to 0.015 eV/Å, looser than the program's default, on 4 k-points with a Gaussian smearing of 0.25 eV. Each energy is a single point on 27 k-points, at a smearing of 0.15 eV, with a search for lower electronic states, extrapolated to no smearing. In those the program solves a few k-points and interpolates to the rest, which isn't its default, and the search's trials take a coarser mesh. The other cells' meshes are about as dense. The other methods are such single points on r²SCAN's lowest structures, scaled to their own volume of Al3Sc: PBEsol (480 eV, lengths × 0.9961) and RPBE (480 eV, lengths × 1.0128). Neighbours are an element's atoms up to 1.25 times as far as its nearest. A segregation energy is a form's energy less that of the guest's lowest form in the perfect crystal, so a negative one means that the interface binds it. Whether the guest would dissolve or precipitate isn't tested.", "known_errors": "In our tests on 6 cases at interfaces, twice the area moved the lowest segregation energy by 0.04 eV on average (8% of the mean size, and at most 0.11 eV), and the change in the work of separation by 0.07 eV on average (8% of the mean size, and at most 0.18 eV). Harder searches on other potentials found a form over 0.05 eV lower, in the bulk or at the interface, in none of 20 random cases, and on the faces in 4 of 20. None of those tests had a compound wire or SiO2. ", "lab_check": "Too few measurements could be compared to pass or fail our segregation energies at interfaces. Against the only one, a loosely measured enthalpy at Al's interface with Al₂O₃, r²SCAN bound the guest too weakly, by 57% of the measured size.", "clean_interface": {"method": "r²SCAN", "surface_cells_of_wire_and_partner": [1, 4], "angle_between_their_shortest_lattice_vectors_deg": 0.0, "wire_strain_percent": 0, "partner_principal_strains_percent": [-3.4, -3.4], "wire_thickness_A": 13.0, "partner_thickness_A": 8.8, "wire_atoms_in_a_full_layer": 12, "wire_atoms_added_at_the_interface": 0, "wires_outer_layers": [{"atoms": 12, "spacing_from_the_partners_first_layer_A": 1.15}], "pairs_across_the_interface": {"Al-N": {"shortest_A": 1.98, "within_2.3_A": {"pairs_per_nm2": 31.1, "mean_A": 1.98}}, "Al-Ti": {"shortest_A": 2.95, "within_3.37_A": {"pairs_per_nm2": 31.1, "mean_A": 2.96}}, "Sc-N": {"shortest_A": 2.16, "within_2.89_A": {"pairs_per_nm2": 10.4, "mean_A": 2.16}}, "Sc-Ti": {"shortest_A": 3.1, "within_3.96_A": {"pairs_per_nm2": 10.4, "mean_A": 3.1}}}, "work_of_separation_J_m2": 4.72, "work_of_parting_one_layer_within_the_wire_J_m2": 2.67, "found_by": "learned potentials' searches over translations and the number of the wire's formula units, with the lowest forms relaxed in r²SCAN. The orientation and termination were chosen, and the interface was kept sharp."}, "doubts": ["Some of these results are doubtful; see the notes after them."], "in_the_perfect_crystal": [{"form": "in place of Al", "r²SCAN": {"site_without_the_guest": {"neighbours": "4 Sc at a mean 2.89 Å and 8 Al at a mean 2.89 Å", "Voronoi_volume_A3": 17.1}, "guest_to_neighbours_A": {"Al": [2.79, 2.79, 2.79, 2.79, 2.8, 2.8, 2.8, 2.8], "Sc": [2.92, 2.92, 2.92, 2.92]}, "guest_Voronoi_volume_A3": 16.1, "largest_move_of_the_host_A": 0.1, "guest_Bader_charge_e": -2.03}}], "at_the_interface": [{"form": "in place of Al, 3.1 Å from the plane (the tightest site)", "such_places_per_nm2": 10.37, "note": "The guest has moved to a site of the host's other element, or that element has taken its own, so this is more than one defect.", "r²SCAN": {"site_without_the_guest": {"neighbours": "3 N at a mean 1.98 Å", "Voronoi_volume_A3": 12.6}, "guest_off_that_site_A": 3.07, "guest_to_neighbours_A": {"Al": [2.73, 2.76, 2.76, 2.81, 2.81, 2.81, 2.82, 2.86, 2.87, 3.02, 3.03], "Sc": [2.98]}, "guest_Voronoi_volume_A3": 16.4, "largest_move_of_the_host_A": 2.84, "guest_Bader_charge_e": -2.63, "segregation_energy_eV": -0.54}}, {"form": "in place of Al, 3.0 Å from the plane (the roomiest site)", "such_places_per_nm2": 10.37, "r²SCAN": {"site_without_the_guest": {"neighbours": "4 Sc at a mean 2.87 Å, 8 Al at a mean 2.92 Å and 3 N at a mean 3.93 Å", "Voronoi_volume_A3": 17.3}, "guest_to_neighbours_A": {"Al": [2.76, 2.76, 2.82, 2.82, 2.83, 2.84, 2.84, 2.84], "Sc": [2.82, 2.93, 2.93, 2.94]}, "guest_Voronoi_volume_A3": 16.2, "largest_move_of_the_host_A": 0.13, "guest_Bader_charge_e": -2.12, "segregation_energy_eV": -0.12}}, {"form": "in place of Al, 0.5 Å from the plane (the tightest site)", "such_places_per_nm2": 10.37, "r²SCAN": {"site_without_the_guest": {"neighbours": "3 N at a mean 1.98 Å", "Voronoi_volume_A3": 12.6}, "guest_to_neighbours_A": {"N": [2.12, 2.12, 2.16], "Al": [2.82, 2.82, 2.82, 2.82, 2.91, 2.91], "Sc": [2.89, 2.89, 2.89]}, "guest_Voronoi_volume_A3": 13.1, "largest_move_of_the_host_A": 0.16, "guest_Bader_charge_e": -0.78, "segregation_energy_eV": 0.06}}], "lowest_form": {"segregation_energy_eV": {"r²SCAN": -0.12, "PBEsol": -0.13, "RPBE": -0.09}, "agreement": "The methods agree on the sign. In r²SCAN, PBEsol and RPBE the interface binds the guest. They span 0.04 eV, or 31% of the largest."}, "cohesion": {"method": "The cell is parted between its two materials by 13 Å of vacuum, with a dipole correction, and relaxed. The change in the work of separation is the guest's energy on the faces less that in its lowest form at the interface (Rice and Wang's measure), so a positive one strengthens it and a negative one embrittles it. This is ideal brittle parting, with no plasticity, and it matters only as far as the guest gathers there. r²SCAN relaxed 2 of the potential's forms on the faces. The two materials stay joined at the cell's second interface.", "lab_check": "This sort missed its lab check, of the sign of a guest's effect on adhesion. With the guest in the lowest form that counted on either face, r²SCAN (in some cases r²SCAN+rVV10) had the right sign in 12 of 13 cases where it lowers a measured adhesion, and in 6 of 11 where it raises one (3 of 11 before we found values on oxides' faces unsound, and stopped counting them). With the guest kept on the wire's face those were 9 of 13 and 9 of 11. Most of the measurements are loose, and a bare face can be far more reactive than a real one.", "doubts": ["Some of these results are doubtful; see the notes after them."], "with_the_guest_on_the_face_of_the_wire": {"form": "in place of Al, 2.5 Å beneath the outermost plane of the face of Al3Sc", "r²SCAN": {"site_without_the_guest": {"neighbours": "8 Al at a mean 2.92 Å and 4 Sc at a mean 2.89 Å", "Voronoi_volume_A3": 17.3}, "guest_to_neighbours_A": {"Al": [2.81, 2.81, 2.81, 2.81, 2.83, 2.83, 2.84, 2.85], "Sc": [2.85, 2.91, 2.91, 2.93]}, "guest_Voronoi_volume_A3": 16.3, "largest_move_of_the_host_A": 0.17, "guest_Bader_charge_e": -1.88, "change_in_work_function_eV": -0.08, "segregation_energy_eV": 0.11}, "change_in_work_of_separation_eV_per_guest": {"r²SCAN": 0.24, "PBEsol": 0.24, "RPBE": 0.28}, "at_this_coverage": {"r²SCAN": {"J_m2": 0.04, "percent_of_the_clean_work": 0.9}}, "agreement": "The methods agree on the sign. In r²SCAN, PBEsol and RPBE it raises the work of this parting, which may not be the easiest. They span 0.04 eV, or 14% of the largest."}, "with_the_guest_on_the_face_of_the_other_material": "No form there counted, so there's no value, though that parting may be the easier one.", "notes_on_the_results": {"doubts": ["The clean Al3Sc parts more easily within itself, so this isn't where the joint would break, and its own atoms may also gain by staying on the other face."]}}, "structure": {"about": "The lowest form at the interface, relaxed in r²SCAN, in Å, from the guest outwards. The interface is normal to z.", "cell": [[8.669, 5.005, 0.0], [-8.669, 5.005, 0.0], [2.89, -1.668, 21.847]], "atoms": "W 0.00 0.00 0.00; Al 1.37 -2.40 -0.03; Al 2.76 0.02 -0.03; Sc -1.50 0.86 2.23; Al 1.32 0.85 2.35; Al -0.08 -1.57 2.35; Al -2.83 0.04 -0.08; Al -1.45 2.44 -0.07; Al -0.07 1.63 -2.32; Al -1.45 -0.76 -2.32; Sc -1.51 -2.50 -0.03; Sc 1.41 2.56 -0.03; Sc 1.42 -0.82 -2.43; N 1.42 -0.82 3.45; N -1.51 -0.84 3.55; N -0.03 1.73 3.55; Al 2.84 1.70 -2.42; Al -0.05 -3.31 -2.42; Al 2.89 -1.67 2.42; Al -0.01 3.34 2.42; Al -2.90 -1.66 2.42; Al -2.95 1.70 -2.42; N -0.08 -3.27 3.53; N 2.79 1.70 3.53; Ti -0.06 0.03 4.84; Sc 4.29 0.87 2.24; Sc 1.39 -4.15 2.24; Sc 4.30 -2.48 -0.02; N -2.98 1.72 3.58; Al 2.78 3.33 2.42; Al -1.49 -4.08 2.42; Al 4.29 -0.80 -2.40; Al -4.38 -2.45 -0.05; Al -2.93 -3.28 -2.42; Al 1.38 4.18 -2.42; Al 1.39 0.87 -4.76; Al -0.06 -1.64 -4.76; Sc -4.40 -0.80 -2.41; Sc -1.51 4.21 -2.40; Al -4.38 0.90 2.42; Sc -1.50 0.86 -4.79; Ti 2.84 0.04 4.84; Ti 1.39 -2.48 4.84; N -4.39 -0.81 3.41; N 2.87 -3.29 3.55; N 4.29 -0.84 3.55; N -2.91 -3.29 3.56; N 1.40 4.17 3.56; Ti 1.40 2.52 4.87; Ti -1.49 -2.48 4.87; Ti -1.50 2.52 4.85; Ti -2.94 0.03 4.85; Al 5.74 0.01 -0.04; Al 2.85 -1.65 -4.78; Al -5.80 0.03 -0.04; Al -0.05 3.35 -4.76; Al -2.93 -1.63 -4.76; N -0.05 -1.64 6.08; N 1.39 0.86 6.08; N -1.50 0.86 6.07; Al 5.70 -1.66 2.42; Sc 4.29 0.87 -4.79; Al 2.84 3.37 -4.78; Al -5.83 1.70 -2.40; Al -2.94 3.36 -4.77; Al -4.39 0.86 -4.77; N 2.83 -1.63 6.08; Ti 4.28 2.53 4.85; Ti -0.05 -4.97 4.85; Ti 4.27 -2.47 4.88; N -0.06 3.37 6.08; N -2.95 -1.64 6.08; Al -0.06 0.03 -7.14; N 4.28 0.86 6.07; N 1.39 -4.14 6.07; Ti 1.39 -0.81 7.32; Ti 5.72 0.03 4.86; Ti -1.50 -0.81 7.33; Ti -0.05 1.70 7.33; N -4.39 0.86 6.09; Ti -5.84 0.03 4.86; Al 2.85 0.03 -7.14; Al 1.39 -2.49 -7.14; Sc 1.39 2.53 -7.15; Sc -1.50 -2.47 -7.15; Al -2.94 0.04 -7.14; Al -1.50 2.52 -7.14; N 7.17 -0.79 3.41; Ti 2.84 1.70 7.33; Ti -0.05 -3.31 7.33; Ti -2.94 1.70 7.33; N 5.73 -1.64 6.09; Ti 4.28 -0.81 7.33; Ti 2.84 -3.31 7.33; Ti 1.39 4.20 7.32; N -0.05 0.02 8.57; N -5.83 -1.64 6.09; Ti -4.39 -0.81 7.33; Al 8.60 0.02 -0.05; Al 7.17 0.86 -4.78; Al 4.28 2.52 -7.14; Sc -7.28 0.85 -4.79; Sc -4.39 2.53 -7.16; N 1.39 -2.47 8.57; N 2.83 0.02 8.57; N 1.39 2.53 8.59; N -1.50 -2.47 8.59; N -1.50 2.54 8.57; N -2.95 0.02 8.57; Al 5.72 0.04 -7.14; Al -5.84 0.03 -7.14; N 7.17 0.86 6.08; Ti 5.73 1.70 7.33; Sc 1.39 -0.81 -9.42; Al -0.01 1.72 -9.61; Al -1.50 -0.86 -9.61; N 4.28 -2.48 8.59; Ti -1.50 0.86 9.78; N -4.39 -2.47 8.57; Ti 1.39 0.87 9.81; Ti -0.06 -1.65 9.81; Al 2.79 1.72 -9.61; Al -0.10 -3.28 -9.61; Al -2.99 1.72 -9.61; Ti 7.17 -0.80 7.33; N 5.73 0.03 8.57; Ti 2.84 -1.65 9.81; N -5.83 0.02 8.57; Ti -0.05 3.36 9.81; Ti -2.93 -1.65 9.81; Sc -1.50 4.20 -9.42; Sc -4.39 -0.81 -9.42; Al 4.28 -0.86 -9.61; Al 1.39 4.15 -9.61; Al -2.90 -3.28 -9.61; Ti 4.28 0.86 9.78; Ti 1.39 -4.14 9.78; N -1.50 0.86 -10.60; Ti 2.83 3.36 9.81; Ti -1.50 -4.14 9.81; Ti -4.39 0.87 9.81; N 1.39 0.90 -10.74; N -0.08 -1.66 -10.74; N 2.87 -1.66 -10.74; N -0.02 3.35 -10.74; N -2.91 -1.66 -10.74; Al -8.71 0.03 -7.14; Al -5.79 1.72 -9.61; N 4.28 0.86 -10.60; Ti 5.72 -1.65 9.81; N 2.81 3.35 -10.74; N -1.50 -4.11 -10.74; N -2.97 3.35 -10.74; N -4.39 0.90 -10.74; N 8.61 0.02 8.57; N -7.28 0.86 -10.60"}, "notes_on_the_results": {"doubts": ["A form at the interface that relaxed about 0.4 eV lower isn't counted, since in it the guest or a host's atom moved to the other element's site."]}, "run_times": ["relaxations with the learned potential PET-MAD, which propose the guest's sites, 3 runs (108 to 156 atoms): 67 to 347 s each on 16 vCPUs (AMD EPYC, Intel Xeon).", "r²SCAN relaxation, 12 runs (108 to 156 atoms): 79 to 732 s each on 8 vCPUs (AMD EPYC, AMD EPYC 9755, Intel Xeon, Intel Xeon 6975P-C, Intel Xeon Platinum 8259CL, Intel Xeon Platinum 8488C).", "r²SCAN single point, with a search for lower electronic states, in the DFT code, 2 runs (108 atoms): 355 to 360 s each on 8 vCPUs (AMD EPYC).", "PBEsol stresses of the perfect crystal, for its lattice, in the DFT code (4 atoms): 5 s on 16 vCPUs (AMD EPYC).", "PBEsol single point, with a search for lower electronic states, in the DFT code, 2 runs (108 atoms): 137 to 464 s each on 8 vCPUs (AMD EPYC, Intel Xeon).", "RPBE stresses of the perfect crystal, for its lattice, in the DFT code (4 atoms): 5 s on 16 vCPUs (AMD EPYC).", "RPBE single point, with a search for lower electronic states, in the DFT code, 2 runs (108 atoms): 166 to 355 s each on 8 vCPUs (AMD EPYC, Intel Xeon).", "r²SCAN single point, with a search for lower electronic states, in the DFT code, 2 runs (156 atoms): 594 to 1,067 s each on 16 vCPUs (AMD EPYC).", "r²SCAN single point, with a search for lower electronic states, in the DFT code, 4 runs (156 atoms): 36 to 70 s each on one H100.", "PBEsol single point, with a search for lower electronic states, in the DFT code, 2 runs (156 atoms): 22 to 31 s each on one H100.", "PBEsol single point, with a search for lower electronic states, in the DFT code, 2 runs (156 atoms): 19 to 27 s each on one H200.", "RPBE single point, with a search for lower electronic states, in the DFT code, 2 runs (156 atoms): 28 to 36 s each on one H100.", "RPBE single point, with a search for lower electronic states, in the DFT code, 2 runs (156 atoms): 25 to 43 s each on one H200."]}